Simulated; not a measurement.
{"formula": "Ba3SnP4", "space_group": "Pnma", "property": "spin–orbit splittings at the band edges", "method": {"name": "r²SCAN with spin–orbit coupling", "program": "dft", "known_error": "In our tests on 11 semiconductors with no atom heavier than tellurium, r²SCAN's split-off energies were typically 5% under the measured ones (in Carrier and Wei, arXiv:cond-mat/0403409), while its gaps are usually too narrow, and its spin splittings have had only one test against measurement (Sakano et al., arXiv:1205.3005)."}, "notes": ["The bands, and so the gap, were made self-consistent with spin–orbit coupling, with no atom moved.", "The crystal has an inversion, which with time reversal keeps every level twofold, so no band's spins are split.", "Coordinates of k are in the reciprocal axes of the conventional cell."], "caution": "The crystal's structure or ground state is in some doubt; see the notes after the results.", "values": {"r²SCAN_gap_without_the_coupling_eV": 0.77, "r²SCAN_gap_with_the_coupling_eV": 0.76, "valence_top_at": "near k = (0.38, 0, 0)", "conduction_bottom_at": "near k = (0, 0, 0.42)", "valence_spin_splitting_meV": 0, "valence_spin_splitting_coefficient_α_eV_Å": 0, "conduction_spin_splitting_meV": 0, "conduction_spin_splitting_coefficient_α_eV_Å": 0}, "structure": {"cell": {"a": 8.602, "b": 10.89, "c": 10.03}, "sites": [["Ba", "4c", 0.1631, 0.25, 0.093], ["Ba", "8d", 0.0496, 0.5495, 0.313], ["Sn", "4c", 0.2719, 0.25, 0.546], ["P", "4c", 0.0325, 0.25, 0.4077], ["P", "4c", 0.1928, 0.25, 0.7821], ["P", "8d", 0.1163, 0.5349, 0.9696]], "relaxed_in": "r²SCAN+rVV10", "starting_structure": "a calculated one from the Alexandria database"}, "ground_state": {"method": "r²SCAN+rVV10", "program": "dft", "energy_above_hull_meV_per_atom": 37, "magnetic_order": "none"}, "notes_on_the_results": {"notes": ["Without the coupling, neither edge is a threefold level that lies clear of the other bands, so no split-off energy is given.", "The remaining notes are on the crystal's structure and ground state.", "At its size, the gap in r²SCAN+rVV10 is typically 20 to 40% too narrow, by our tests, and can be under half the real one."]}, "run_times": {"this_property": ["r²SCAN single point, 2 runs (32 atoms): 10 s (3×3×3 k-mesh) and 15 s (54 k-points) on 16 vCPUs (AMD EPYC).", "r²SCAN single point with band energies, 3 runs (32 atoms, 36 k-points): from 16 s (bands at 6 k-points) to 39 s (bands at 56 k-points) on 16 vCPUs (AMD EPYC), summing to 89 s.", "r²SCAN+SOC single point with band energies (32 atoms, 16 k-points, with a search for the band edges over many further k-points): 67 s on 16 vCPUs (AMD EPYC).", "Together these used 48 vCPU-minutes."]}}